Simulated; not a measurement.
{"formula": "CoAl", "space_group": "Pm-3m", "property": "a calculation that gave no result", "of": "the formation energy and the cohesive energy", "method": {"name": "the RPA on formation and cohesion, starting from the crystal as relaxed in r²SCAN", "program": "VASP 6.6.1", "in_general": "Exact exchange plus correlation in the random-phase approximation (RPA), on r²SCAN's orbitals, for the relaxed crystal, its elements and most free atoms, without vibrations. It takes metals and magnets. In our tests it missed 41 measured formation enthalpies by 0.05 eV per atom on average, and r²SCAN by 0.07. Twelve light insulators' cohesive energies were 0.1 to 0.4 eV per atom below the measurements in Goldzak et al. (2022). VASP gives the exchange and correlation energies. In a second check, our DFT code repeats them for the crystal and most elements, but no free atom. Our own scripts combine and extrapolate runs with several cutoffs, k-meshes, boxes and frozen cores."}, "notes": ["Its times may leave out other runs that it had begun."], "structure": {"cell": {"a": 2.834}, "sites": [["Co", "1a", 0, 0, 0], ["Al", "1b", 0.5, 0.5, 0.5]], "relaxed_in": "r²SCAN", "starting_structure": "a calculated one from the Open Quantum Materials Database"}, "notes_on_the_results": {"notes": ["With the coarse k-mesh and low cutoff of one of the RPA's runs, r²SCAN gives it other moments than with fine settings."]}, "run_times": {"this_calculation": ["Choice of k-meshes: 1 s on 4 vCPUs (AMD EPYC).", "VASP, r²SCAN ground state, 2 runs (4 atoms, spin-polarised): 24 s (3×3×3 k-mesh) and 3.8 min (3,456 k-points) on 16 vCPUs (AMD EPYC).", "Together these used 68 vCPU-minutes."]}}